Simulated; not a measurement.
{"formula": "Ba(O2)3", "space_group": "C2/c", "property": "magnetic ordering temperature, exchange couplings and magnons", "method": {"name": "r²SCAN linear response, with a classical Monte Carlo", "program": "The DFT code and UppASD 6.0.2", "known_error": "Our tests had too few crystals with such spins to give its error."}, "notes": ["The spins are turned slightly, with all the electrons free to relax, and the energy is mapped on E = −Σ J e·e over pairs of unit vectors, so a positive J favours parallel spins.", "The response is on a k-mesh of 147 points, with 152 empty bands and a smearing of 0.05 eV.", "The Curie–Weiss temperature is much rougher than an ordering temperature, and can have the wrong sign where couplings compete.", "An element's sites are numbered as they come in the structure.", "The remaining notes are on the crystal's structure and ground state.", "Where the moments lie on non-metals, the gap in r²SCAN can be far narrower than a hybrid functional's.", "r²SCAN can choose the wrong magnetic order, or give one to a crystal that really has none."], "caution": "Some of these results are doubtful; see the notes after them.", "structure": {"cell": {"a": 9.587, "b": 5.94, "c": 8.001, "beta": 91.49}, "sites": [["Ba", "4e", 0, 0.2202, 0.25], ["O", "8f", 0.0429, 0.4344, 0.9582], ["O", "8f", 0.1601, 0.0601, 0.533], ["O", "8f", 0.2083, 0.1531, 0.6643]], "relaxed_in": "r²SCAN", "starting_structure": "a calculated one from the Materials Project"}, "values": {"curie_temperature_K": null}, "ground_state": {"method": "r²SCAN", "program": "dft", "energy_above_hull_meV_per_atom": 76, "magnetic_order": "ferromagnetic"}, "notes_on_the_results": {"notes": ["None of the figures below is given as a value, since its spins lie on molecules or small clusters, whose atoms turn together, and the model takes each atom for a spin of its own.", "In this calculation it is an insulator. Its spins are O1 0.52, O2 0.71 and O3 0.76 μB, with what they induce around them.", "The chief couplings in meV, each with the first atom's number of such neighbours: O2–O3 +530.4 (1 at 1.26 Å), +30.8 (1 at 2.66 Å), +1.2 (1 at 3.25 Å); O1–O1 +271.3 (1 at 1.33 Å); O2–O2 +1.3 (1 at 2.90 Å); O1–O3 +3.6 (1 at 2.91 Å); O1–O2 +2.4 (1 at 2.95 Å), +1.7 (1 at 2.95 Å).", "All of one atom's couplings add up to: O1 +280, O2 +570, O3 +576 meV. The model fades them out between 7 and 14 Å, and each sum is of the faded ones, though the chief couplings are given whole.", "In the model this order is stable against every small turn, so no spiral, canting or other order lies lower.", "In a classical Monte Carlo (UppASD) it is disordered even at a twenty-fifth of the 2200 K of mean field, so no ordering temperature or magnons are given. Its couplings of over a twentieth of the strongest join the spins only into small groups. The Curie–Weiss temperature is +1980 K.", "With the same couplings, quantum spins that all had one S would have mean-field and Curie–Weiss temperatures (S + 1)/S times as large as these classical ones. But the model's moments differ in size, and if the real spins do too, no such factor holds.", "The remaining notes are on the crystal's structure and ground state.", "Another structure of this formula, one from the Materials Project in space group Pbca, lies 5 meV per atom below the crystal."]}, "run_times": {"this_property": ["r²SCAN single point (14 atoms, 72 k-points, spin-polarised, light settings): 17 s on 4 vCPUs (Intel Xeon).", "r²SCAN single point with exchange couplings (14 atoms, 147 k-points, spin-polarised): 23 min on 16 vCPUs (Intel Xeon).", "UppASD, classical Heisenberg Monte Carlo temperature scan with the model's ground state and spin waves (12 spins and 3,606 couplings per cell, supercells of some thousands of spins): 5 s on 16 vCPUs (AMD EPYC).", "Together these used 6.1 vCPU-hours."]}}